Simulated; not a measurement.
{"formula": "TaCo3", "space_group": "Pm-3m", "property": "phonon spectrum", "method": {"name": "harmonic phonons by finite displacements in r²SCAN", "program": "The DFT code for the forces and phonopy 4.13 for the interpolation, with our own scripts for the force constants and sums", "known_error": "In our tests on crystals that r²SCAN makes magnetic metals, the highest optical frequency at Γ, without any longitudinal shift, was typically 4% from the measured one and at worst 19% (12 crystals), but it gave a stable ferromagnet (hcp Co) a large imaginary mode in two programs."}, "notes": ["The force constants are from frozen waves at 4 distinct wavevectors, on a superlattice that is at least 7 Å across.", "The electrons are smeared by 0.15 eV, which weakens any anomaly that comes from the Fermi surface.", "On a superlattice under 10 Å across the displacements may be off by 5% or more, since it has few of the long waves on which they rest.", "The sums over the modes are given whether or not the crystal survives to each temperature, and leave out anharmonicity, thermal expansion, the electrons' part and the spins' part.", "The k-points can move a metal's low modes far: in our tests a denser mesh raised one by half in one metal, and made a large imaginary one real in another.", "The spectrum is that of this magnetic state, and weak moments that the real metal lacks could hide an instability.", "An instability that the Fermi surface causes between the calculated wavevectors could be missed, as could a weak one to a uniform strain.", "The Debye temperature is that of a Debye spectrum with the same mean frequency, and can lie far from the usual one, which rests on the sound waves.", "The dispersion's lines are in the reciprocal axes of the conventional cell, and run from Γ up to the wave that doubles the primitive cell. A point with * is interpolated, which is least sure for the lowest branches, and can make a real mode imaginary. On a superlattice under 10 Å across, a low mode with * can be off by half or more, as one was in our test of HfVGe.", "The values leave out spin–orbit coupling.", "The remaining notes are on the crystal's structure and ground state.", "A real form can lie above another if it is made at high pressure or temperature. DFT can also misrank two forms, as r²SCAN puts rutile above anatase, and hcp Co above bcc.", "r²SCAN puts the magnetic metals Cr, Fe and Co too low in energy beside many of their compounds, so one that has been made can seem unstable, most of all where that element is among its competing phases.", "r²SCAN can give a metal moments that are too large, or that the real one lacks, and can choose the wrong order."], "caution": "The crystal's structure or ground state is in some doubt; see the notes after the results.", "structure": {"cell": {"a": 3.619}, "sites": [["Ta", "1a", 0, 0, 0], ["Co", "3c", 0, 0.5, 0.5]], "relaxed_in": "r²SCAN", "starting_structure": "a measured one from the Crystallography Open Database"}, "values": {"has_imaginary_modes": false, "highest_frequency_cm-1": 278, "optical_frequencies_at_gamma_cm-1": [168, 168, 168, 227, 227, 227, 264, 264, 264], "frequencies_at_zone_boundary_cm-1": {"R": [91, 91, 91, 160, 160, 200, 200, 200, 253, 273, 273, 273], "M": [107, 107, 144, 152, 185, 214, 235, 235, 235, 235, 236, 278], "X": [123, 123, 130, 172, 172, 189, 218, 231, 231, 238, 249, 249]}, "dispersion_cm-1": {"(ζ, 0, 0)": {"ζ = 0": [0, 0, 0, 168, 168, 168, 227, 227, 227, 264, 264, 264], "ζ = 1/8*": [43, 43, 52, 168, 169, 169, 226, 227, 227, 261, 262, 262], "ζ = 1/4*": [82, 82, 95, 172, 172, 172, 223, 228, 228, 254, 258, 258], "ζ = 3/8*": [111, 111, 122, 173, 173, 181, 220, 229, 229, 244, 252, 252], "ζ = 1/2": [123, 123, 130, 172, 172, 189, 218, 231, 231, 238, 249, 249]}, "(ζ, ζ, 0)": {"ζ = 0": [0, 0, 0, 168, 168, 168, 227, 227, 227, 264, 264, 264], "ζ = 1/8*": [46, 61, 80, 167, 171, 172, 222, 227, 230, 258, 261, 262], "ζ = 1/4*": [81, 112, 126, 163, 181, 187, 206, 229, 238, 248, 253, 262], "ζ = 3/8*": [101, 119, 143, 152, 190, 200, 216, 233, 239, 242, 244, 271], "ζ = 1/2": [107, 107, 144, 152, 185, 214, 235, 235, 235, 235, 236, 278]}, "(ζ, ζ, ζ)": {"ζ = 0": [0, 0, 0, 168, 168, 168, 227, 227, 227, 264, 264, 264], "ζ = 1/8*": [61, 61, 99, 168, 168, 176, 220, 229, 229, 258, 258, 263], "ζ = 1/4*": [101, 101, 137, 167, 167, 206, 213, 220, 220, 259, 259, 264], "ζ = 3/8*": [101, 101, 113, 164, 164, 200, 204, 204, 247, 268, 269, 269], "ζ = 1/2": [91, 91, 91, 160, 160, 200, 200, 200, 253, 273, 273, 273]}}, "density_of_states": {"bin_width_cm-1": 20, "percent_of_modes": [0, 0, 0, 1, 4, 11, 7, 4, 11, 9, 11, 14, 17, 10]}, "mean_frequency_cm-1": 192, "mean_frequency_by_element_cm-1": {"Ta": 130, "Co": 213}, "debye_temperature_of_the_mean_frequency_K": 369, "widest_gap_cm-1": 0, "zero_point_energy_meV_per_atom": 35.8, "vibrational_free_energy_meV_per_atom": {"50 K": 36, "100 K": 33, "200 K": 18, "298 K": -7, "600 K": -127, "1000 K": -345}, "vibrational_entropy_J_per_K_mol_atoms": {"50 K": 1.6, "100 K": 7.8, "200 K": 20.2, "298 K": 29.1, "600 K": 45.8, "1000 K": 58.4}, "isochoric_heat_capacity_J_per_K_mol_atoms": {"50 K": 4.5, "100 K": 13.8, "200 K": 21.1, "298 K": 23.1, "600 K": 24.5, "1000 K": 24.8}, "isochoric_specific_heat_at_298_K_J_per_g_K": 0.258, "mean_on_site_force_constant_N_per_m": {"Ta": 201, "Co": 164}, "rms_displacement_along_one_axis_at_298_K_Å": {"Ta": 0.057, "Co": 0.061}, "rms_displacement_along_one_axis_at_0_K_Å": {"Ta": 0.028, "Co": 0.038}}, "ground_state": {"method": "r²SCAN", "program": "dft", "energy_above_hull_meV_per_atom": 28, "magnetic_order": "ferromagnetic"}, "notes_on_the_results": {"notes": ["The zone's boundary is listed only where a wave doubles the cell. The softest mode there has 89% of its kinetic energy on Ta and 11% on Co. Ta moves furthest.", "The spectrum has no gap wider than 6 cm⁻¹.", "The forces are those of its calculated ferromagnetic order at 0 K.", "The remaining notes are on the crystal's structure and ground state.", "Another structure of this formula, a measured one (COD 1538487) in space group R-3m, lies 7 meV per atom below the crystal."]}, "run_times": {"this_property": ["r²SCAN single point (4 atoms, 3,456 k-points, spin-polarised): 13 s on 4 vCPUs (AMD EPYC).", "r²SCAN single point, 6 runs (spin-polarised): from 43 s (4 atoms, 3,456 k-points) to 2.5 min (8 atoms, 1,728 k-points) on 16 vCPUs (AMD EPYC), summing to 7.1 min.", "phonopy, phonon spectrum and thermal properties from given force constants (4 atoms): 2 s on 4 vCPUs (AMD EPYC).", "phonopy, phonon density of states from given force constants (4 atoms): 2 s on 4 vCPUs (AMD EPYC).", "phonopy, phonon dispersion from given force constants (4 atoms): 2 s on 4 vCPUs (AMD EPYC).", "Together these used 1.9 vCPU-hours."]}}